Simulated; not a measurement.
{"formula": "Ba2AgIrO6", "space_group": "Fm-3m", "property": "Mössbauer parameters", "of": {"nucleus": "193Ir"}, "method": {"name": "r²SCAN", "program": "dft", "known_error": "In our tests its isomer shifts missed 7 measured ones by 0.12 mm/s on average, of a range of 2.5, but none was in an alloy."}, "notes": ["The parameters are for atoms at rest. They are calculated with harder PAW data than usual. Velocities are for the γ ray of 73 keV.", "The hyperfine field rests on the calculated magnetic order, leaves out its orbital and dipolar parts, which can be as large, and isn't given as a value. It has hardly been tested at this nucleus, and may be several times off.", "The isomer shift is against Ir metal, from the density at the nucleus by a straight line that is fitted to the measured shifts of 7 sites. So few sites make the known error itself unsure, and five of them are complex ions, which we calculated in salts of our own choice.", "The values leave out spin–orbit coupling.", "The remaining notes are on the crystal's structure and ground state.", "Without a U, r²SCAN can turn an insulating oxide or halide with moments into a metal.", "The magnetic orders were compared without spin–orbit coupling, which is strong on Ir, and can change which is lowest.", "r²SCAN can give a metal moments that are too large, or that the real one lacks, and can choose the wrong order."], "caution": "The crystal's structure or ground state is in some doubt; see the notes after the results.", "values": {"sites": {"Ir": {"isomer_shift_mm_per_s": 0.93, "quadrupole_splitting_mm_per_s": 0, "contact_hyperfine_field_T": null}}}, "structure": {"cell": {"a": 8.321}, "sites": [["Ag", "4a", 0, 0, 0], ["Ba", "8c", 0.25, 0.25, 0.25], ["Ir", "4b", 0.5, 0.5, 0.5], ["O", "24e", 0.2685, 0, 0]], "relaxed_in": "r²SCAN", "starting_structure": "a calculated one from the Alexandria database"}, "ground_state": {"method": "r²SCAN", "program": "dft", "energy_above_hull_meV_per_atom": 40, "magnetic_order": "ferromagnetic", "kind_of_order_is_decided_in_this_method": false}, "notes_on_the_results": {"notes": ["At Ir the calculation gives a contact hyperfine field of −91.1 T, counted as positive along the crystal's net spin moment.", "By Löwdin's projections, Ir's d orbitals hold 6.56 electrons. These counts move charge from anions to cations, so they compare only between sites with like neighbours, and to about 0.03 electron.", "The remaining notes are on the crystal's structure and ground state.", "The magnetic order is undecided, since the lowest states are too close to rank with confidence.", "Spin–orbit coupling takes the ground state's density of states at the Fermi level from 0.56 to 0.30 per eV per atom. So large a change may come from a sharp peak, and is then unreliable."]}, "run_times": {"this_property": ["r²SCAN single point with electric field gradients, 2 runs (10 atoms, spin-polarised, 800 eV cutoff): 27 s (14×14×14 k-mesh) and 86 s (11×11×11 k-mesh) on 16 vCPUs.", "r²SCAN single point (10 atoms, 864 k-points, spin-polarised): 47 s on 4 vCPUs (Intel Xeon).", "Together these used 33 vCPU-minutes."]}}